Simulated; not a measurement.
{"material": "amorphous SiO₂/largely crystalline HfO₂ with an oxide layer of 75% Li and 25% Dy", "family": "dipole layers between amorphous silica and largely crystalline hafnia", "design": {"dopant": "Li", "codopant": "Dy", "share": 25}, "added_cations_1e14_per_cm2": {"Dy": 1.81, "Li": 5.44}, "method": "Learned potentials made this structure. NEP89 quenched the two films, and PET-MAD relaxed them, and then, with every mass set to 25 u, melted the middle of the stack at 5000 K, held it at 3200 K for 4.5 ps, cooled it to 1400 K in 9 ps and then to 100 K, and relaxed it. r²SCAN in our DFT code at 500 eV (PAW, Γ point, dipole correction) then relaxed it for up to 12 steps, towards 0.12 eV/Å. Atoms tagged 0 stayed where the potentials put them, and those tagged 2 moved as one body. The undoped stacks' and crystalline oxides' values were calculated beforehand in our DFT code, with the same PAW files. A threshold shift is the vacuum step of a blank, which is the same stack with a layer of HfO₂, less this stack's. The learned potential is poor for open 4f shells, so it melted Y in place of Dy, and only the DFT relaxation tells the two apart. There Dy is trivalent, with its 4f electrons held in the core, so their levels are left out of the gap.", "check_against_measurements": "This method missed its check: for six elements, differences between mean shifts were 0.32 V off, where 0.25 was allowed and predicting no change gives 0.44. That supports a large change's direction, and not its size. The other quantities are unchecked. Measured with Dy alone, in other stacks: about −0.25 V from a 1 nm cap, of which an unknown share reached the interface (Van Elshocht et al., Journal of Vacuum Science and Technology B 27, 209, 2009). No measured shift was compared for Li.", "limits": "There is no silicon channel, gate metal or fixed charge, and the layer was put at the interface by hand. The potentials have no explicit long-range electrostatics. PET-MAD's energies favour large dipoles more than r²SCAN's do, so it probably exaggerates differences between layers. The slab's free faces can set its gap. The melt's height is fixed by an assumed volume for each oxide, which the added thickness mostly repeats.", "note": "This is one small glass. Its step scatters from glass to glass by 0.6 to 1.2 V, depending on the layer, so only the mean of many is a prediction. A state's shares are as our DFT code divides it among the atoms, and another division would give other shares.", "caution": "Some of these results are doubtful; see the notes after them.", "zero_of_the_shifts": "The blank only adds HfO₂ to HfO₂, which should shift nothing, yet its vacuum step lies 0.26 ± 0.05 V from that of the stack with no layer, for an unknown cause. So the zero of these shifts is unsure by about that much, and those from the blank were mostly more negative than the measured ones.", "threshold_shift_of_all_cells_V": {"mean": -0.707, "standard_error": 0.075, "cells": 128, "mean_from_the_stack_with_no_layer": -0.443}, "r2SCAN": {"vacuum_step_hafnia_less_silica_eV": 0.504, "slab_gap_eV": 3.713, "highest_filled_state_shares": {"Si": 0.0, "O": 0.95, "Hf": 0.05, "Li": 0.0, "Dy": 0.0}, "lowest_empty_state_shares": {"Si": 0.29, "O": 0.67, "Hf": 0.01, "Li": 0.03, "Dy": 0.0}, "threshold_shift_V": -2.13, "largest_force_left_eV_per_angstrom": 0.088, "dopants": {"Dy": {"effective_coordination_number": 5.61, "oxygen_bond_angstrom": 2.241, "share_of_its_oxygens_on_Si": 0.42, "share_of_its_oxygens_on_Hf": 0.83}, "Li": {"effective_coordination_number": 3.09, "oxygen_bond_angstrom": 1.954, "share_of_its_oxygens_on_Si": 0.65, "share_of_its_oxygens_on_Hf": 0.59}}, "Si_O_Si_bridges": 42, "oxygens_on_one_Si": 12, "O_O_bonds": 0}, "structure_from_the_learned_potentials": {"cell_angstrom": [10.5, 10.5, 28.0], "elements": "Si Si O O Si O O Si O Si Si Si O O O O Si Si O O O O Si O O O O O Si O Si O O O O O Si O Si O Si O O O O O O O O O Si O Si Si Si Si O Si O O O O O Si Si O O O O O O Si O O O O O O Hf O O O O O Hf O O Hf O Hf O O Hf O O O Hf Hf O Hf Hf O O Hf O O O O Hf Hf O Hf Hf Hf O O O O Hf O O O O O O O Hf O Hf Hf O O Hf O O O O Hf Hf Hf O Hf O O Li Dy O Li Li O O O O Li Dy Li O Li", "tags": "10011110111001011101001010100101101010011100011111101000111000010011101011221221211222222111112112122221121222212121111222111111212221212121112211111111111111", "positions_angstrom": [[8.502, 2.074, 11.427], [10.06, 7.42, 6.345], [2.42, 7.739, 7.483], [3.483, 8.084, 9.852], [1.699, 7.164, 13.668], [0.794, 3.305, 9.68], [6.566, 4.585, 10.564], [6.4, 3.985, 6.891], [5.54, 9.645, 10.198], [3.691, 1.888, 15.098], [9.966, 7.659, 15.837], [7.18, 6.887, 6.038], [9.618, 8.591, 7.396], [4.953, 1.726, 14.102], [2.889, 2.609, 8.407], [0.85, 9.362, 9.979], [0.972, 2.356, 11.034], [7.86, 4.449, 9.627], [6.654, 5.325, 5.948], [9.48, 5.43, 12.315], [2.307, 5.9, 5.687], [6.117, 7.909, 5.308], [5.224, 5.342, 11.017], [0.992, 3.598, 6.881], [4.066, 4.694, 9.983], [8.722, 7.001, 5.479], [0.745, 6.618, 10.394], [6.251, 1.048, 8.455], [8.091, 9.01, 7.761], [4.916, 4.978, 12.517], [3.432, 8.661, 8.333], [1.96, 1.114, 10.59], [2.543, 0.747, 14.979], [0.709, 1.144, 8.329], [9.518, 7.9, 11.372], [4.889, 4.062, 7.461], [9.676, 6.243, 10.996], [2.571, 5.163, 8.162], [4.986, 8.916, 5.933], [2.905, 7.732, 14.544], [1.585, 0.155, 9.316], [1.544, 8.152, 12.344], [0.806, 8.001, 5.441], [0.138, 6.085, 7.106], [6.625, 2.439, 6.31], [7.4, 0.95, 10.946], [10.296, 6.409, 16.824], [8.561, 3.129, 10.2], [10.082, 1.638, 11.506], [8.812, 5.752, 9.72], [1.805, 3.999, 13.654], [2.778, 10.134, 8.326], [0.6, 8.163, 11.018], [1.266, 2.675, 8.216], [3.678, 4.028, 8.527], [6.469, 0.862, 6.83], [5.48, 6.942, 10.802], [4.747, 8.41, 10.923], [8.082, 2.568, 12.909], [7.447, 4.266, 8.09], [7.717, 10.283, 6.774], [4.834, 8.659, 7.539], [3.55, 8.438, 5.246], [6.754, 0.098, 9.728], [1.484, 5.181, 6.936], [7.299, 7.582, 7.524], [5.266, 9.404, 17.491], [7.924, 9.575, 9.246], [2.248, 9.684, 17.196], [5.354, 0.035, 5.905], [4.414, 8.827, 12.395], [2.321, 7.546, 5.868], [2.417, 0.862, 19.171], [7.618, 7.959, 18.943], [3.567, 4.375, 22.703], [6.012, 7.87, 22.75], [4.893, 0.993, 18.994], [6.332, 6.118, 20.938], [7.449, 0.87, 21.218], [2.824, 7.808, 19.066], [3.611, 6.114, 20.742], [0.268, 7.315, 14.432], [5.695, 7.81, 15.169], [8.866, 9.617, 20.741], [7.449, 4.369, 21.224], [8.82, 7.87, 22.699], [3.566, 0.87, 22.693], [2.2, 7.867, 21.22], [6.007, 0.865, 22.743], [9.293, 2.839, 14.787], [7.591, 3.837, 15.194], [0.463, 3.938, 14.567], [9.122, 9.588, 18.619], [7.654, 6.09, 17.127], [8.813, 0.872, 22.695], [7.706, 0.803, 19.132], [4.232, 6.511, 15.578], [10.114, 6.117, 22.327], [7.198, 2.51, 17.332], [2.2, 4.369, 21.224], [4.865, 9.615, 22.322], [6.331, 2.62, 20.936], [1.086, 9.618, 20.94], [6.528, 4.422, 17.043], [9.67, 3.145, 16.724], [6.011, 4.365, 22.754], [7.642, 4.375, 19.041], [8.859, 2.623, 20.742], [4.862, 6.116, 22.33], [2.197, 0.87, 21.223], [3.61, 2.626, 20.744], [9.079, 6.188, 18.648], [7.452, 7.867, 21.224], [3.5, 2.511, 18.504], [1.081, 6.117, 20.933], [7.74, 9.849, 16.997], [10.133, 0.828, 18.166], [10.184, 7.918, 18.946], [8.917, 2.702, 18.557], [8.818, 4.375, 22.7], [3.613, 9.615, 20.738], [1.08, 2.618, 20.933], [2.993, 3.362, 14.568], [5.127, 6.718, 17.433], [2.42, 4.328, 19.044], [4.432, 1.898, 16.615], [1.031, 0.639, 16.565], [10.343, 9.086, 16.532], [10.112, 9.617, 22.329], [3.694, 5.908, 18.637], [0.762, 7.865, 22.75], [0.756, 0.87, 22.752], [4.862, 2.618, 22.329], [2.707, 5.926, 16.848], [0.76, 4.366, 22.75], [4.863, 4.172, 18.266], [3.569, 7.868, 22.692], [3.589, 9.72, 18.625], [10.111, 2.618, 22.327], [6.776, 7.978, 16.872], [1.917, 2.406, 17.122], [6.261, 0.746, 17.634], [6.336, 9.616, 20.93], [8.859, 6.12, 20.742], [2.469, 6.132, 9.843], [0.985, 4.417, 17.069], [9.986, 1.002, 15.137], [3.239, 9.636, 13.794], [8.93, 9.974, 15.527], [2.058, 5.597, 13.354], [5.238, 4.818, 15.43], [1.617, 3.214, 12.236], [8.44, 7.855, 15.316], [5.753, 8.514, 13.545], [6.027, 3.53, 13.71], [1.273, 8.075, 17.836], [10.156, 4.46, 18.799], [9.054, 6.73, 13.589]]}, "structure_after_r2SCAN": {"cell_angstrom": [10.5, 10.5, 28.0], "elements": "Si Si O O Si O O Si O Si Si Si O O O O Si Si O O O O Si O O O O O Si O Si O O O O O Si O Si O Si O O O O O O O O O Si O Si Si Si Si O Si O O O O O Si Si O O O O O O Si O O O O O O Hf O O O O O Hf O O Hf O Hf O O Hf O O O Hf Hf O Hf Hf O O Hf O O O O Hf Hf O Hf Hf Hf O O O O Hf O O O O O O O Hf O Hf Hf O O Hf O O O O Hf Hf Hf O Hf O O Li Dy O Li Li O O O O Li Dy Li O Li", "tags": "10011110111001011101001010100101101010011100011111101000111000010011101011221221211222222111112112122221121222212121111222111111212221212121112211111111111111", "positions_angstrom": [[8.494, 2.052, 11.366], [10.06, 7.42, 6.345], [2.42, 7.739, 7.483], [3.46, 8.069, 9.84], [1.64, 7.173, 13.56], [0.774, 3.302, 9.655], [6.558, 4.557, 10.6], [6.4, 3.985, 6.891], [5.504, 9.648, 10.153], [3.666, 1.883, 14.898], [9.895, 7.646, 15.661], [7.18, 6.887, 6.038], [9.618, 8.591, 7.396], [4.941, 1.733, 13.907], [2.889, 2.609, 8.407], [0.8, 9.353, 9.901], [0.955, 2.334, 10.996], [7.841, 4.442, 9.633], [6.654, 5.325, 5.948], [9.357, 5.397, 12.236], [2.307, 5.9, 5.687], [6.117, 7.909, 5.308], [5.223, 5.379, 10.99], [0.992, 3.598, 6.881], [4.077, 4.688, 9.971], [8.722, 7.001, 5.479], [0.684, 6.604, 10.37], [6.251, 1.048, 8.455], [8.091, 9.01, 7.761], [4.87, 5.1, 12.492], [3.432, 8.661, 8.333], [1.953, 1.095, 10.572], [2.504, 0.762, 14.756], [0.709, 1.144, 8.329], [9.452, 7.916, 11.288], [4.889, 4.062, 7.461], [9.602, 6.264, 10.964], [2.571, 5.163, 8.162], [4.986, 8.916, 5.933], [2.825, 7.752, 14.441], [1.574, 0.144, 9.301], [1.506, 8.187, 12.25], [0.806, 8.001, 5.441], [0.138, 6.085, 7.106], [6.625, 2.439, 6.31], [7.392, 0.923, 10.922], [10.227, 6.397, 16.645], [8.545, 3.1, 10.137], [10.068, 1.606, 11.444], [8.76, 5.766, 9.67], [1.787, 4.026, 13.55], [2.778, 10.134, 8.326], [0.534, 8.168, 10.955], [1.266, 2.675, 8.216], [3.678, 4.028, 8.527], [6.469, 0.862, 6.83], [5.508, 6.957, 10.692], [4.74, 8.399, 10.89], [8.052, 2.555, 12.822], [7.447, 4.266, 8.09], [7.717, 10.283, 6.774], [4.834, 8.659, 7.539], [3.55, 8.438, 5.246], [6.736, 0.081, 9.716], [1.484, 5.181, 6.936], [7.299, 7.582, 7.524], [5.168, 9.374, 17.277], [7.909, 9.56, 9.242], [2.177, 9.679, 16.947], [5.354, 0.035, 5.905], [4.4, 8.82, 12.351], [2.321, 7.546, 5.868], [2.302, 0.836, 18.927], [7.509, 7.951, 18.721], [3.439, 4.347, 22.475], [5.884, 7.841, 22.522], [4.795, 0.956, 18.783], [6.204, 6.089, 20.71], [7.321, 0.841, 20.99], [2.711, 7.782, 18.822], [3.483, 6.086, 20.514], [0.183, 7.266, 14.259], [5.641, 7.75, 14.958], [8.738, 9.589, 20.513], [7.322, 4.34, 20.996], [8.692, 7.841, 22.471], [3.438, 0.842, 22.465], [2.073, 7.838, 20.992], [5.88, 0.836, 22.515], [9.27, 2.862, 14.652], [7.597, 3.936, 15.008], [0.44, 3.969, 14.44], [9.012, 9.574, 18.408], [7.569, 6.067, 16.943], [8.686, 0.843, 22.467], [7.598, 0.781, 18.904], [4.185, 6.448, 15.352], [9.986, 6.089, 22.099], [7.149, 2.463, 17.066], [2.073, 4.34, 20.996], [4.738, 9.587, 22.094], [6.203, 2.591, 20.708], [0.958, 9.59, 20.712], [6.468, 4.387, 16.887], [9.638, 3.109, 16.559], [5.883, 4.336, 22.526], [7.527, 4.323, 18.815], [8.732, 2.594, 20.514], [4.735, 6.088, 22.102], [2.07, 0.841, 20.995], [3.482, 2.597, 20.516], [8.994, 6.168, 18.448], [7.324, 7.839, 20.996], [3.423, 2.492, 18.303], [0.954, 6.088, 20.705], [7.637, 9.836, 16.755], [10.039, 0.809, 17.966], [10.074, 7.912, 18.737], [8.827, 2.649, 18.354], [8.69, 4.347, 22.472], [3.486, 9.587, 20.51], [0.953, 2.59, 20.705], [2.987, 3.374, 14.414], [5.044, 6.68, 17.216], [2.318, 4.31, 18.821], [4.391, 1.863, 16.411], [0.973, 0.656, 16.384], [10.259, 9.081, 16.328], [9.985, 9.588, 22.101], [3.601, 5.883, 18.412], [0.634, 7.837, 22.522], [0.629, 0.841, 22.524], [4.735, 2.589, 22.101], [2.656, 5.862, 16.605], [0.633, 4.337, 22.522], [4.772, 4.142, 18.072], [3.442, 7.84, 22.464], [3.488, 9.693, 18.403], [9.984, 2.59, 22.099], [6.684, 7.95, 16.682], [1.872, 2.407, 16.902], [6.152, 0.721, 17.41], [6.209, 9.588, 20.702], [8.732, 6.091, 20.514], [2.418, 6.098, 9.898], [0.921, 4.413, 16.929], [9.946, 1.01, 14.936], [3.11, 9.614, 13.717], [8.876, 9.986, 15.312], [2.036, 5.617, 13.21], [5.188, 4.746, 15.271], [1.608, 3.227, 12.144], [8.366, 7.794, 15.147], [5.757, 8.769, 13.528], [6.011, 3.559, 13.572], [1.177, 8.088, 17.63], [10.047, 4.44, 18.621], [8.854, 6.419, 13.699]]}, "notes_on_the_results": {"known_limit": "Where our DFT code holds a lanthanide's 4f shell in the core, it uses pslibrary's PAW files with an added f projector. That projector was set by agreement with VASP, so a repeat in VASP isn't wholly independent. "}, "run_times": ["melt and quench of 2 cells with the learned potential PET-MAD, 64 runs (158 atoms): 2,567 to 4,824 s each on 4 vCPUs (AMD EPYC, Intel Xeon).", "r²SCAN relaxation in our DFT code, 128 runs (158 atoms): 110 to 700 s each on 16 vCPUs (AMD EPYC, Intel Xeon).", "HSE06 single point in our DFT code, 4 runs (158 atoms): 462 to 659 s each on 16 vCPUs (AMD EPYC)."]}